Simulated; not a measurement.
{"formula": "SnP2", "space_group": "Cmmm", "property": "optical response and colour of a metal", "method": {"name": "r²SCAN", "program": "dft", "known_error": "In our tests on 21 metals, its reflectance near 633 nm missed the measured one by 4 percentage points in the median, but by 19 to 28 in copper, TiN and AuAl₂, and in an earlier test by 38 in VN."}, "notes": ["The spectrum is that of independent particles, without local fields or spin–orbit coupling. The free electrons' damping isn't calculated, but taken as 0.1 eV. The transitions between bands are smeared by 0.1 eV, and their lifetimes, which would smooth peaks and dips, are left out.", "A reflectance is a flat surface's at normal incidence, and the colour is that of its mirror reflection in daylight. They and ε are means over polarisations. The film is free-standing and has that mean ε, and the sunlight is AM1.5G. The sphere is far smaller than the wavelength, and a value for a range is a mean over photon energy.", "The lowest plasmon is taken as the first energy at which ε₁ rises through zero with an ε₂ under 2, or under 5 if that zero is sharp. The strongest peak of energy loss can lie far higher. Over 8 eV ε₁ often grazes zero, so the plasmon can be many eV wide, and another zero could have counted. Its energy hasn't been tested against measurement."], "caution": "The crystal's structure or ground state is in some doubt; see the notes after the results.", "structure": {"cell": {"a": 3.21, "b": 9.979, "c": 4.42}, "sites": [["Sn", "2a", 0, 0, 0], ["P", "4j", 0, 0.1781, 0.5]], "relaxed_in": "r²SCAN", "starting_structure": "a calculated one from the Alexandria database"}, "values": {"unscreened_plasma_energy_of_free_electrons_eV": 5.43, "least_unscreened_plasma_energy_over_polarisations_eV": 5.01, "polarisation_of_plasmon_and_onset": "along a", "lowest_plasmon_eV": 16.3, "interband_onset_eV": 0.48, "reflectance_percent": {"450 nm": 43, "550 nm": 50, "633 nm": 49, "650 nm": 49}, "permittivity_at_633_nm": {"ε1": 3.1, "ε2": 18}, "interband_ε2": {"0.5 eV": 5.0, "0.75 eV": 5.5, "1 eV": 5.6, "1.25 eV": 7.9, "1.5 eV": 13, "2 eV": 17, "3 eV": 10, "5 eV": 11}, "colour_CIELAB": {"L*": 75, "a*": -1, "b*": 7, "C*": 7}, "sunlight_absorbed_by_an_opaque_piece_percent": 48, "daylight_through_a_10_nm_film_percent": 30, "width_of_hyperbolic_range_eV": 0.0, "absorption_of_a_small_sphere_in_water_um2_per_um3": {"400 to 700 nm": 17, "700 to 1350 nm": 9.1}, "mean_interband_ε2_from_800_to_2500_nm": 7.2}, "ground_state": {"method": "r²SCAN", "program": "dft", "energy_above_hull_meV_per_atom": 80, "magnetic_order": "none"}, "notes_on_the_results": {"notes": ["The free electrons' plasma energy is 5.43 eV (5.7 along a, 5.6 along b and 5.0 along c). The plasmon is given for light polarised along a, where the crystal conducts best. That polarisation's ε₁ first rises through zero at 1.16 eV, but with an ε₂ of 11 that is too damped to count as a plasmon. The lowest zero that is sharp, or has little loss, is the plasmon at 16.30 eV.", "Up to 8 eV, the mean ε₂ of the transitions between bands has local peaks of 17 at 1.9 eV, 12 at 3.6 eV and 14 at 5.3 eV. For light polarised along a, the ε₂ of the transitions between bands first reaches 1 at 0.48 eV. A clear window, in which it stays under 1 just above the plasmon, is looked for only where the plasmon lies under 5 eV.", "At 633 nm, depending on the polarisation, it reflects 53% along a, 44% along b and 50% along c, a contrast of 9 points.", "Between 0.5 and 5 eV, a small sphere of it in water absorbs with its most prominent peak at 1.13 eV, where its cross-section for each volume is 14 μm² per μm³ and ε is −2.6 + 6.2i for the polarisation that absorbs most. By 5 eV that cross-section has risen further, to 40. The sphere's plasmon needs ε₁ near −3.5 and a small ε₂.", "From 3.53 eV to 5.34 eV, ε₁ is negative for one polarisation and positive for another, and that is the widest of several such stretches. But to count as hyperbolic it has to be larger in size than ε₂ in both, and no such range is 0.05 eV wide. Within that stretch it comes nearest at 5.13 eV, where ε is 12 + 17i along a, −5.2 + 8.0i along b and −2.8 + 12i along c.", "The remaining notes are on the crystal's structure and ground state.", "The crystal lies 80 meV per atom above another structure of this formula, one built by analogy with a form of SiP₂, in space group Pa-3."]}, "run_times": {"this_property": ["r²SCAN single point with independent-particle optics (3 atoms, 900 k-points, 450-point k-mesh for the optics, 34 bands, k·p interpolation between the k-points): 27 s on 4 vCPUs (Intel Xeon)."]}}